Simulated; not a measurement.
{"formula": "SrAg6Ga2", "space_group": "P4/mmm", "property": "orbital make-up of the electronic states", "method": {"name": "r²SCAN, with Löwdin's projections of the states", "program": "our DFT code", "known_error": "In our tests on 61 crystals, our DFT code and VASP agreed within 0.05 eV on a centre and 1 point on a share nine times in ten, but another choice of orbitals often changes a share by 10 to 60% of itself, and typically moves a centre by 0.1 eV, or by 0.3 for an early metal's d and 0.7 for a metal's p."}, "notes": ["Our DFT code projects the states on free atoms' orbitals, made orthogonal by Löwdin's method, and our own script averages over energy, so counts and shares are approximate.", "A shell's centre is the mean energy of the middle 80% of its filled states, over all its element's atoms, and its marks are the means around their 10% and 90% points. Its count includes its share of the bonds, so a formally empty shell has one too.", "Energies are from the Fermi level, and states are counted down to −12 eV, or −17 for Ga 4s and Ga 4p. A shell may have gaps between its marks, so its centre is a mean and needn't be a level. Weight in a distant band can pull a mark far out, and the centre too.", "Densities of states are of both spins, and are converged to about 5%, except beside narrow peaks and in dips. Those at the Fermi level are averaged over about 0.1 eV, so beside a steep edge they take in its tail.", "The rest of the states lies in shells that aren't named, such as most elements' outer s, or in no orbital, as between the atoms. Most metals' empty p shells aren't projected on, so their neighbours' counts and shares take in part of that weight.", "The empty d shell of Sr is projected on for the shares, and not for the counts.", "The d shell of Sr is wide enough to take in part of the neighbours' states, so its weight at the Fermi level can be too high."], "structure": {"cell": {"a": 4.455, "c": 8.959}, "sites": [["Sr", "1a", 0, 0, 0], ["Ag", "1b", 0, 0, 0.5], ["Ag", "1d", 0.5, 0.5, 0.5], ["Ag", "4i", 0, 0.5, 0.2995], ["Ga", "2h", 0.5, 0.5, 0.1437]], "relaxed_in": "r²SCAN", "starting_structure": "a calculated one from the Alexandria database"}, "values": {"filled_shells": {"Ag 4d": {"electrons_per_atom": 9.8, "centre_eV": -4.88, "lower_mark_eV": -6.0, "upper_mark_eV": -3.7}, "Ga 4s": {"electrons_per_atom": 1.4, "centre_eV": -6.6, "lower_mark_eV": -8.5, "upper_mark_eV": -2.0}, "Ga 4p": {"electrons_per_atom": 2.7, "centre_eV": -2.46, "lower_mark_eV": -6.1, "upper_mark_eV": -0.3}}, "states_at_the_fermi_level_per_eV_per_atom": 0.39, "mean_states_per_eV_per_atom_in_ranges_from_the_fermi_level": {"−1.5 to 0 eV": 0.35, "−0.3 to 0 eV": 0.37, "0 to 0.3 eV": 0.38, "0 to 1.5 eV": 0.32}, "shares_at_the_fermi_level_percent": {"Ga 4p": 40, "Sr 4d": 14, "Ag 4d": 9, "Ga 4s": 3, "the rest": 34}, "states_at_the_fermi_level_per_eV_per_atom_of_its_element": {"Sr 4d": 0.49, "Ag 4d": 0.053, "Ga 4s": 0.05, "Ga 4p": 0.7}}, "ground_state": {"method": "r²SCAN", "program": "our DFT code", "energy_above_hull_meV_per_atom": 29, "magnetic_order": "none"}, "notes_on_the_results": {"notes": ["Within 1.5 eV of the Fermi level the density of states, per eV and atom and averaged over about 0.1 eV, is highest (0.39) at −0.70 eV. Within 1.5 eV of the Fermi level it is lowest (0.26) at +1.35 eV."]}, "run_times": {"this_property": ["Our DFT code, r²SCAN single point with density of states, 2 runs (9 atoms, 256 k-points, 1,800-point k-mesh for the density of states): 16 to 18 s each on 16 vCPUs (AMD EPYC).", "Of these, the runs added for the analysis of the shells (methods run: r²SCAN) used 4.3 vCPU-minutes.", "Of these, the runs added for the analysis of the Fermi level (methods run: r²SCAN) used 4.8 vCPU-minutes.", "A calculation may also rest on runs that weren't added for it."]}}